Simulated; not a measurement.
{"material": "amorphous La₅₃Al₃₁Ti₁₆ oxide", "family": "optical oxide films and glasses", "design": {"base": "La", "second": "Al", "second_percent": 31, "third": "Ti", "third_percent": 16, "fourth": null, "fourth_percent": 0}, "nominal_atomic_percent": {"Al": 12.02, "La": 20.54, "O": 61.24, "Ti": 6.2}, "method": "One cell of this glass, which learned potentials quenched from the melt and DFT then relaxed. One cell's values scatter about the glass's. Springs kept the hot anions from pairing. So fast a quench leaves more disorder than a real glass has, and the composition may really crystallise or unmix. VASP then calculated the cells in r²SCAN+rVV10 at one k-point, without spin. A learned potential proposes how the ions follow a strain or a field, and directions in which it slides are pinned. That can leave one cell's modulus a fifth too high. The moduli are Voigt's averages, an upper bound. Neighbours are counted within 1.32 times the cation's usual distance to its three nearest anions, and their means are over the cations. The mean bond length averages each kind of bond's median. The formation energy is from the elements' crystals and molecules, with no correction. The electrons' responses are plain r²SCAN's. The spectrum is of independent electrons on a finer mesh, with the empty bands raised by HSE06's shift. Tauc's line is fitted where α is 30,000 to 200,000 per cm, and no gap is given where it ends well below the cells' lowest transitions. The index is at 633 nm, from ε∞ in a finite field, with that spectrum's dispersion.", "check_against_measurements": {"summary": "Against measurements on dense films and bulk glasses of oxides and oxynitrides, this method's mean error, and its root-mean-square error in a change, were: density 1% low and 5% (45 cases); Young's modulus 18% low and 21% (29 cases); index 1% high and 3% (34 cases); dielectric constant κ 3% low and 37% (76 cases); Tauc gap 13% low and 23% (31 cases, and 1 with no value). Over amorphous materials of all sorts, they were 1% high and 2% for 50 bond lengths, and 1% high and 13% for 53 coordination numbers. No formation energy or thermal conductivity was compared.", "properties": {"density": {"bar": "met", "least_change_taken_as_resolved": "12%"}, "Young's modulus": {"bar": "missed, with an error in a change of 21% (23% among films), against a bar of 11% and 64% for predicting no change", "least_change_taken_as_resolved": "26%"}, "refractive index": {"bar": "missed, with an error in a change of 4.1% among films, against a bar of 3.5% and 19% for predicting no change", "least_change_taken_as_resolved": "7%"}, "dielectric constant κ": {"bar": "missed, with an error in a change of 37% (45% among films), against a bar of 15% and 90% for predicting no change", "least_change_taken_as_resolved": "57%"}, "Tauc gap": {"bar": "missed, with an error in a change of 23%, against a bar of 9% and 39% for predicting no change", "least_change_taken_as_resolved": "26%"}, "mean bond length": {"bar": "missed, with an error in a change of 2.7% among films, against a bar of 2% and 22% for predicting no change", "least_change_taken_as_resolved": "4%"}, "mean coordination number": {"bar": "missed, with an error in a change of 13% (15% among films), against a bar of 10% and 69% for predicting no change", "least_change_taken_as_resolved": "17%"}}}, "known_limit": "In the comparison with measurements, five of nine films with much La or Zr had a calculated κ of 1.6 to 1.8 times the measured one, though two of LaLuO₃ had a third too little. So a rise in κ that comes from adding either may not be real.", "atoms_in_the_cell": {"Al": 12, "La": 20, "O": 60, "Ti": 6}, "density_g_per_cm3": 4.907, "youngs_modulus_gpa": 70.759, "mean_coordination": 5.658, "mean_bond_length_angstrom": 2.245, "formation_energy_ev_per_atom": -3.529, "static_dielectric_constant": 18.855, "refractive_index": 1.93, "tauc_gap_ev": 5.011, "bulk_modulus_gpa": 68.327, "shear_modulus_gpa": 26.653, "electronic_dielectric_constant": 3.619, "hse06_gap_between_levels_at_gamma_ev": 4.965, "failures": [], "structure_from_the_learned_potential": {"cubic_cell_side_angstrom": 11.389, "positions_angstrom": {"Al": [[0.469, 11.37, 3.591], [7.417, 8.389, 4.459], [8.828, 5.738, 9.322], [0.428, 3.413, 6.779], [3.663, 7.424, 4.353], [1.57, 10.058, 0.909], [2.951, 10.79, 4.438], [2.061, 2.71, 4.232], [8.988, 5.785, 2.857], [4.802, 6.249, 1.641], [1.231, 8.432, 3.319], [9.967, 8.037, 4.421]], "La": [[3.222, 1.768, 7.444], [1.328, 5.215, 2.21], [6.275, 3.92, 8.298], [4.911, 9.83, 1.916], [0.454, 4.802, 9.938], [4.063, 3.88, 10.98], [9.329, 5.224, 5.927], [0.528, 10.751, 9.085], [5.058, 9.866, 6.833], [2.558, 1.554, 1.533], [9.438, 8.49, 7.659], [6.17, 7.753, 9.972], [7.852, 4.123, 0.562], [2.528, 7.624, 10.884], [8.093, 11.225, 3.372], [10.12, 8.056, 0.43], [9.637, 1.914, 8.591], [5.712, 3.824, 3.825], [1.417, 6.955, 6.967], [9.928, 2.804, 3.621]], "O": [[6.453, 7.981, 5.839], [5.007, 0.323, 8.429], [8.489, 7.004, 4.03], [7.274, 5.649, 10.151], [3.366, 11.189, 6.102], [6.394, 4.987, 5.874], [6.63, 11.129, 5.602], [5.675, 4.735, 1.387], [3.253, 5.838, 0.913], [0.588, 2.272, 8.103], [10.25, 3.067, 6.045], [8.25, 8.968, 10.522], [7.637, 2.156, 7.457], [7.975, 4.369, 3.067], [8.881, 9.297, 4.994], [1.282, 9.923, 4.245], [0.567, 6.344, 0.347], [3.126, 10.472, 0.215], [10.067, 6.896, 9.675], [9.38, 10.752, 8.618], [6.4, 2.889, 10.589], [4.756, 6.462, 3.38], [9.27, 2.188, 1.411], [2.035, 6.266, 9.147], [9.429, 4.084, 9.599], [2.549, 0.316, 9.228], [6.979, 9.446, 8.347], [4.063, 9.171, 9.251], [10.486, 5.218, 3.572], [3.46, 3.189, 3.262], [0.334, 8.808, 7.881], [0.816, 11.32, 1.837], [4.144, 3.54, 8.727], [8.375, 6.226, 7.694], [1.769, 0.976, 4.277], [8.939, 6.198, 1.194], [10.261, 0.484, 3.914], [3.834, 6.892, 6.037], [5.979, 10.661, 10.762], [6.512, 0.89, 1.645], [0.111, 5.051, 7.363], [5.441, 6.327, 8.206], [5.209, 2.444, 6.025], [10.571, 7.271, 5.859], [9.357, 10.583, 1.275], [2.077, 8.644, 1.818], [3.894, 9.155, 4.299], [8.109, 0.815, 10.521], [4.347, 1.437, 11.279], [0.824, 3.063, 3.007], [10.914, 8.189, 2.987], [1.894, 3.348, 5.831], [6.824, 9.26, 3.11], [5.083, 7.694, 0.648], [1.946, 7.032, 4.093], [7.516, 2.061, 4.444], [10.865, 0.951, 10.546], [0.649, 9.357, 10.979], [1.864, 3.534, 0.192], [3.712, 0.016, 2.934]], "Ti": [[7.789, 10.436, 9.646], [6.737, 1.495, 5.981], [4.101, 10.929, 9.85], [5.586, 6.485, 6.46], [9.571, 0.716, 0.394], [6.192, 1.123, 11.321]]}}, "structure_relaxed_by_dft": {"cubic_cell_side_angstrom": 11.375, "positions_angstrom": {"Al": [[0.449, 11.349, 3.604], [7.393, 8.388, 4.442], [8.815, 5.728, 9.284], [0.423, 3.374, 6.756], [3.628, 7.383, 4.37], [1.569, 10.043, 0.912], [2.932, 10.769, 4.479], [2.066, 2.686, 4.24], [8.959, 5.763, 2.843], [4.778, 6.195, 1.638], [1.224, 8.408, 3.32], [9.949, 8.004, 4.384]], "La": [[3.222, 1.765, 7.433], [1.302, 5.162, 2.209], [6.277, 3.955, 8.286], [4.763, 9.662, 2.001], [0.425, 4.765, 9.94], [4.02, 3.869, 10.935], [9.283, 5.195, 5.917], [0.589, 10.744, 9.045], [5.048, 9.834, 6.885], [2.577, 1.523, 1.551], [9.407, 8.516, 7.586], [6.211, 7.767, 9.985], [7.815, 4.096, 0.548], [2.536, 7.592, 10.86], [8.049, 11.223, 3.339], [10.125, 7.998, 0.398], [9.613, 1.887, 8.519], [5.72, 3.724, 3.789], [1.38, 6.905, 6.974], [9.901, 2.793, 3.594]], "O": [[6.438, 7.984, 5.829], [5.034, 0.333, 8.45], [8.453, 6.995, 4.001], [7.264, 5.646, 10.121], [3.31, 11.105, 6.166], [6.36, 4.964, 5.848], [6.621, 11.075, 5.636], [5.643, 4.685, 1.382], [3.224, 5.804, 0.923], [0.582, 2.194, 8.047], [10.228, 3.06, 6.016], [8.259, 8.96, 10.55], [7.617, 2.206, 7.418], [7.963, 4.34, 3.073], [8.873, 9.273, 4.97], [1.259, 9.897, 4.253], [0.551, 6.316, 0.356], [3.13, 10.503, 0.271], [10.066, 6.867, 9.651], [9.388, 10.735, 8.607], [6.369, 2.915, 10.485], [4.744, 6.495, 3.362], [9.466, 2.385, 1.285], [2.032, 6.21, 9.161], [9.391, 4.058, 9.515], [2.586, 0.357, 9.266], [6.992, 9.456, 8.382], [4.082, 9.192, 9.292], [10.457, 5.206, 3.566], [3.446, 3.174, 3.249], [0.332, 8.792, 7.844], [0.819, 11.292, 1.858], [4.124, 3.545, 8.685], [8.342, 6.242, 7.667], [1.773, 0.949, 4.297], [8.918, 6.165, 1.177], [10.223, 0.477, 3.929], [3.807, 6.897, 6.057], [6.021, 10.704, 10.821], [6.702, 1.338, 1.614], [0.099, 5.001, 7.369], [5.455, 6.378, 8.187], [5.163, 2.382, 5.949], [10.548, 7.235, 5.827], [9.297, 10.705, 1.297], [2.122, 8.647, 1.841], [3.848, 9.12, 4.31], [8.135, 0.883, 10.472], [4.359, 1.456, 11.307], [0.81, 3.021, 3.036], [10.898, 8.166, 2.945], [1.903, 3.341, 5.831], [6.796, 9.264, 3.09], [5.04, 7.626, 0.615], [1.921, 6.99, 4.084], [7.497, 2.016, 4.444], [10.878, 0.908, 10.499], [0.678, 9.329, 10.963], [1.839, 3.503, 0.204], [3.77, 0.017, 3.004]], "Ti": [[7.816, 10.444, 9.677], [6.707, 1.463, 5.98], [4.135, 10.954, 9.89], [5.576, 6.479, 6.436], [9.59, 0.821, 0.37], [6.218, 1.21, 11.309]]}}, "run_times": ["melt and quench on the learned potential PET-MAD-S 1.6 (with VASP's single points, to correct its pressure), 6 runs (98 atoms): 5,707 to 8,133 s each on 4 vCPUs (AMD EPYC).", "r²SCAN+rVV10 relaxation in VASP, 6 runs (98 atoms): 473 to 2,705 s each on 16 vCPUs (AMD EPYC, Intel Xeon).", "r²SCAN response to a field in VASP, 4 runs (98 atoms): 1,675 to 3,136 s each on 16 vCPUs (AMD EPYC, Intel Xeon).", "r²SCAN+rVV10 force constants in VASP, 4 runs (98 atoms): 672 to 1,469 s each on 16 vCPUs (AMD EPYC, Intel Xeon).", "r²SCAN+rVV10 elastic constants in VASP, 5 runs (98 atoms): 1,123 to 2,792 s each on 16 vCPUs (AMD EPYC).", "HSE06 levels in VASP, 4 runs (98 atoms): 302 to 430 s each on 16 vCPUs (AMD EPYC, Intel Xeon).", "r²SCAN optical spectrum in VASP, 4 runs (98 atoms): 718 to 1,896 s each on 16 vCPUs (AMD EPYC).", "r²SCAN+rVV10 elastic constants in VASP, with no result: 2,628 s on 16 vCPUs (AMD EPYC)."]}